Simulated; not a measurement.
{"formula": "Ba4MnAs4", "space_group": "P4_2/nmc", "property": "electric field gradients and quadrupole couplings", "method": {"name": "r²SCAN+rVV10", "program": "dft", "known_error": "In our tests on 74 crystals, none a known magnet or with a U, 83 quadrupole couplings lay typically 10% from the measured ones, but small ones can be far off, and in four salts with nearly degenerate d orbitals Fe's Mössbauer splittings were mostly 1.6 to 3 times too large."}, "notes": ["The gradients are for atoms at rest. Vzz is the tensor's principal value of largest size. A coupling is the size of eQVzz/h, for the isotope's tabulated quadrupole moment Q (Stone, IAEA, INDC(NDS)-0833, 2021).", "The gradients are those of the magnetic state, whose order, uneven filling of the orbitals or slight distortion can give a site a gradient or an asymmetry that the structure's symmetry forbids. Where it makes a site's atoms differ, the largest is given. An NQR line leaves out the hyperfine field of that order, which would split it.", "The remaining notes are on the crystal's structure and ground state.", "r²SCAN+rVV10 can give a metal moments that are too large, or that the real one lacks, and can choose the wrong order."], "caution": "Some of these results are doubtful; see the notes after them.", "values": {"sites": {"Ba": {"Vzz_1e21_V_per_m2": 5.22, "asymmetry": 0.16, "isotope": "137Ba", "quadrupole_coupling_size_MHz": 29.8, "highest_NQR_line_MHz": 15.0}, "Mn": {"Vzz_1e21_V_per_m2": 1.43, "asymmetry": 0.0, "isotope": "55Mn", "quadrupole_coupling_size_MHz": 11.4, "highest_NQR_line_MHz": 3.41}, "As": {"Vzz_1e21_V_per_m2": 4.73, "asymmetry": 0.34, "Vzz_axis": "at 18° to its shortest bond (to Mn)", "isotope": "75As", "quadrupole_coupling_size_MHz": 35.6, "highest_NQR_line_MHz": 18.1}}}, "structure": {"origin_choice": 2, "cell": {"a": 9.387, "c": 6.811}, "sites": [["Ba", "8g", 0.25, 0.0207, 0.5709], ["Mn", "2a", 0.75, 0.25, 0.75], ["As", "8g", 0.25, 0.529, 0.0598]], "relaxed_in": "r²SCAN+rVV10", "starting_structure": "a calculated one from the Alexandria database"}, "ground_state": {"method": "r²SCAN+rVV10", "program": "dft", "energy_above_hull_meV_per_atom": 106, "magnetic_order": "ferromagnetic"}, "notes_on_the_results": {"notes": ["By Löwdin's projections, As's p orbital along the axis of Vzz holds 1.26 electrons, and the two across it 1.37 each on average. These counts move charge from anions to cations, so they compare only between sites with like neighbours, and to about 0.03 electron. In our tests an imbalance of under 0.2 electron followed the gradient poorly.", "At Ba and Mn, a coarser mesh of k-points may change the gradient by up to a quarter, or by 0.04 × 10²¹ V/m² where it is small."]}, "run_times": {"this_property": ["r²SCAN+rVV10 single point with electric field gradients, 2 runs (18 atoms, spin-polarised): 71 s (144 k-points) and 2.8 min (300 k-points) on 16 vCPUs (Intel Xeon).", "r²SCAN+rVV10 single point (18 atoms, 256 k-points, spin-polarised): 2.0 min on 16 vCPUs (Intel Xeon).", "Together these used 95 vCPU-minutes."]}}